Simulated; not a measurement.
{"formula": "Ba3SrO4", "space_group": "Cmmm", "property": "effective masses", "method": {"name": "r²SCAN without spin–orbit coupling or phonons, as the bare bands' conductivity masses, averaged over each edge's carriers at 300 K", "program": "The DFT code and BoltzTraP2 26.3.1", "known_error": "In our tests against HSE06 with spin–orbit coupling, r²SCAN's mean masses were 8% off for the electrons of 12 semiconductors and 13% off for the holes of nine, which were mostly too light."}, "notes": ["A carrier's mass is the harmonic mean over directions.", "The distance to the next band is the least at one k-point, among the states within 0.1 eV of the edge.", "Coordinates of k are in the reciprocal axes of the conventional cell.", "The remaining notes are on the crystal's structure and ground state.", "The gap in r²SCAN is typically 20 to 30% too narrow, by our tests."], "structure": {"cell": {"a": 7.718, "b": 10.904, "c": 3.853}, "sites": [["Ba", "2a", 0, 0, 0], ["Ba", "4f", 0.25, 0.25, 0.5], ["Sr", "2b", 0.5, 0, 0], ["O", "4h", 0.2595, 0, 0.5], ["O", "4i", 0, 0.2559, 0]], "relaxed_in": "r²SCAN", "starting_structure": "a calculated one from the Alexandria database"}, "values": {"electron_mass_mₑ": 0.56, "electron_masses_by_direction_mₑ": {"along b": 0.46, "along c": 0.61, "along a": 0.63}, "electron_density_of_states_mass_mₑ": 0.65, "effective_density_of_conduction_states_at_300_K_per_cm3": 1.3e+19, "conduction_bottom_at": "zone-boundary point k = (0, 1, 0.5)", "distance_to_the_next_conduction_band_eV": 0.08, "hole_mass_mₑ": 1.0, "hole_masses_by_direction_mₑ": {"along a": 0.72, "along c": 0.74, "along b": 8.2}, "hole_density_of_states_mass_mₑ": 3.3, "effective_density_of_valence_states_at_300_K_per_cm3": 1.5e+20, "valence_top_at": "zone-boundary point k = (0, 1, 0.5)", "distance_to_the_next_valence_band_eV": 0.0}, "ground_state": {"method": "r²SCAN", "program": "dft", "energy_above_hull_meV_per_atom": 24, "magnetic_order": "none"}, "notes_on_the_results": {"notes": ["Two bands meet at the valence top."]}, "run_times": {"this_property": ["r²SCAN single point with band energies (8 atoms, 54 k-points, bands at 65 k-points): 5 s on 4 vCPUs (AMD EPYC).", "r²SCAN single point with band energies, 5 runs (8 atoms, 54 k-points): from 7 s (bands at 249 k-points) to 10 s (bands at 320 k-points) on 16 vCPUs, summing to 44 s.", "BoltzTraP2, band interpolation and Boltzmann transport (8 atoms, 6 bands, 808 irreducible k-points): 38 s on 4 vCPUs (AMD EPYC).", "Together these used 15 vCPU-minutes."]}}